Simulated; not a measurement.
{"material": "amorphous Y₀.₇Nb₀.₃O₁.₈ on In₂AsP", "family": "amorphous insulators on silicon, germanium and other cubic channels", "design": {"channel": "In2AsP", "host": "Y", "guest": "Nb", "share": 0.3, "nitrogen": 0}, "what": "one periodic stack of amorphous Y₀.₇Nb₀.₃O₁.₈ and In₂AsP(001), with two interfaces", "formula": "In48Nb15Y35As20O102P20", "method": "A stack is periodic, with two abrupt interfaces on In₂AsP(001), and has no native oxide, interlayer, hydrogen or fixed charge. Both of the channel's faces end in In. The insulator has just enough extra anions to take the electrons of the faces' cut bonds. The channel is an unstrained, ordered cell of eight atoms, and not a random alloy. The insulator was melted and quenched between the faces by the learned potential PET-MAD, with every mass set to 25 u, under restraints that keep the channel whole, its back bonds free of anions, the anions apart and the film unpolarised. Then r²SCAN relaxed it for up to about eight steps at one k-point, with the channel's inner planes held, and lined up the two sides by the potentials at their atoms. The insulator's edges are medians over 6 cells of the glass alone, which PET-MAD quenched and r²SCAN relaxed. They are from PBE0 with 1/ε∞ of exact exchange, in one snapshot of PET-MAD's zero-point and 300 K vibrations. The channel's edges are HSE06's at r²SCAN's lattice, with the valence edge raised as spin–orbit coupling raises r²SCAN's. The code is our DFT code, but for the channel's lattice and spin–orbit shift and the glass's ε∞, which are VASP's.", "check_against_measurements": {"summary": "This method failed its check, against internal photoemission from one group on 12 channels and photoemission from seven groups on silicon. Between channels, a change in the insulator's conduction edge over the channel's valence edge was 0.68 eV off (root mean square), where 0.5 was allowed and predicting no change gives 0.70. A change of insulator was 0.69 eV off for electrons, against 0.64, and 0.87 for holes, against 0.92. Without silica, both were about twice as far off as predicting no change. Against internal photoemission, the conduction edges of insulators other than silica lay 0.5 eV too low on silicon, on average, and 0.5 eV too high on germanium. Barriers for holes were 0.7 eV too high on average, and Al₂O₃'s and HfO₂'s on silicon 0.9 to 2.3 eV too high. Nine of the alloy channels weren't compared, SiGe among them. The channel's gap, which the barrier for electrons subtracts, is unchecked, as are the density, the permittivity and the bonds.", "properties": {}}, "caveats": ["The potential feels no long-range field, and it sets where the ions near the interface end up, and so the interface's dipole. Melting eight pairs again in r²SCAN moved their mean barriers by up to 0.7 eV, and the standard errors leave that out.", "A stack has a gap if r²SCAN gives it over 0.3 eV at its one k-point. The others are averaged in, and the mean is unsound if they are the majority.", "By our own rule, a cell is partly crystallised if its cations' strongest Bragg peak is over half a perfect crystal's. Glassy ones have 0.15 to 0.4 of it, and some lie between.", "The hybrid's gaps of these glasses can miss those of real films by about 2 eV either way. Silica's is 9.9 eV against a measured 8.9 (Afanas'ev and Stesmans, 2000)."], "this_stack": {"electron_barrier_ev": 2.489, "hole_barrier_ev": 2.184, "r2scan_gap_at_one_k_point_ev": 1.527}, "mean_of_all_stacks": {"electron_barrier_ev": 2.552, "hole_barrier_ev": 2.122, "percent_with_a_gap": 100.0}, "partly_crystallised": false, "strongest_bragg_peak_of_the_cations": 0.167, "mean_atom_of_the_channel_faces": {"bonds_to_insulator_anions": 2.125, "bonds_to_insulator_cations": 0.062, "bonds_along_the_face": 0.0, "share_with_under_four_bonds": 0.125}, "largest_force_left_ev_angstrom": 0.078, "quench_ps": 13.8, "structure_from_learned_potential": {"lattice_angstrom": [[12.012, 0.0, 0.0], [0.0, 12.012, 0.0], [0.0, 0.0, 33.546]], "sites_fractional": [["In", 0.0303, 0.0163, 0.4422], ["In", 0.2343, 0.2651, 0.4622], ["In", 0.002, 0.5136, 0.4441], ["In", 0.241, 0.7336, 0.437], ["In", 0.5086, 0.0375, 0.4465], ["In", 0.7389, 0.227, 0.4532], ["In", 0.4851, 0.4473, 0.462], ["In", 0.7439, 0.7636, 0.4472], ["P", 0.1228, 0.375, 0.4063], ["As", 0.3656, 0.1471, 0.4053], ["P", 0.1314, 0.8756, 0.3987], ["As", 0.3922, 0.6047, 0.4072], ["P", 0.6257, 0.366, 0.4099], ["As", 0.8743, 0.1214, 0.4024], ["P", 0.6166, 0.8846, 0.4062], ["As", 0.8679, 0.6362, 0.4013], ["In", 0.0045, 0.2512, 0.3591], ["In", 0.2554, 0.0094, 0.3583], ["In", 0.0045, 0.7518, 0.3563], ["In", 0.2476, 0.4977, 0.3601], ["In", 0.5057, 0.2509, 0.3592], ["In", 0.7459, 0.9991, 0.3577], ["In", 0.502, 0.7457, 0.3598], ["In", 0.7408, 0.4964, 0.36], ["P", 0.125, 0.125, 0.3133], ["As", 0.375, 0.375, 0.3133], ["P", 0.125, 0.625, 0.3133], ["As", 0.375, 0.875, 0.3133], ["P", 0.625, 0.125, 0.3133], ["As", 0.875, 0.375, 0.3133], ["P", 0.625, 0.625, 0.3133], ["As", 0.875, 0.875, 0.3133], ["In", 0.004, 0.0, 0.2686], ["In", 0.246, 0.25, 0.2686], ["In", 0.004, 0.5, 0.2686], ["In", 0.246, 0.75, 0.2686], ["In", 0.504, 0.0, 0.2686], ["In", 0.746, 0.25, 0.2686], ["In", 0.504, 0.5, 0.2686], ["In", 0.746, 0.75, 0.2686], ["P", 0.125, 0.375, 0.2238], ["As", 0.375, 0.125, 0.2238], ["P", 0.125, 0.875, 0.2238], ["As", 0.375, 0.625, 0.2238], ["P", 0.625, 0.375, 0.2238], ["As", 0.875, 0.125, 0.2238], ["P", 0.625, 0.875, 0.2238], ["As", 0.875, 0.625, 0.2238], ["In", 0.004, 0.25, 0.179], ["In", 0.246, 0.0, 0.179], ["In", 0.004, 0.75, 0.179], ["In", 0.246, 0.5, 0.179], ["In", 0.504, 0.25, 0.179], ["In", 0.746, 0.0, 0.179], ["In", 0.504, 0.75, 0.179], ["In", 0.746, 0.5, 0.179], ["P", 0.125, 0.125, 0.1343], ["As", 0.375, 0.375, 0.1343], ["P", 0.125, 0.625, 0.1343], ["As", 0.375, 0.875, 0.1343], ["P", 0.625, 0.125, 0.1343], ["As", 0.875, 0.375, 0.1343], ["P", 0.625, 0.625, 0.1343], ["As", 0.875, 0.875, 0.1343], ["In", 0.0039, 0.0002, 0.0899], ["In", 0.2511, 0.2497, 0.0881], ["In", 0.0116, 0.4948, 0.0907], ["In", 0.2492, 0.7467, 0.0879], ["In", 0.5004, 0.0016, 0.0879], ["In", 0.752, 0.2456, 0.0894], ["In", 0.5061, 0.5001, 0.0874], ["In", 0.7476, 0.7447, 0.0893], ["P", 0.1288, 0.3741, 0.0441], ["As", 0.3887, 0.1386, 0.0395], ["P", 0.1196, 0.8733, 0.0449], ["As", 0.3705, 0.6163, 0.0415], ["P", 0.6415, 0.3782, 0.0436], ["As", 0.8932, 0.1322, 0.0423], ["P", 0.6163, 0.8574, 0.0436], ["As", 0.8868, 0.6225, 0.0454], ["In", 0.0264, 0.2613, 0.9883], ["In", 0.2385, 0.0084, 0.0056], ["In", 0.0139, 0.7372, 0.9979], ["In", 0.2203, 0.5086, 0.9925], ["In", 0.5516, 0.2458, 0.9942], ["In", 0.7339, 0.0101, 0.0173], ["In", 0.4749, 0.7573, 0.9943], ["In", 0.8023, 0.4662, 0.0015], ["O", 0.9342, 0.4388, 0.7806], ["Nb", 0.0821, 0.9255, 0.8292], ["O", 0.7412, 0.5956, 0.7923], ["O", 0.7953, 0.0965, 0.6653], ["O", 0.6773, 0.9385, 0.5319], ["O", 0.8168, 0.6225, 0.5781], ["Y", 0.1729, 0.1024, 0.9099], ["Y", 0.9253, 0.1832, 0.8581], ["O", 0.6035, 0.509, 0.6768], ["O", 0.2122, 0.9144, 0.9196], ["O", 0.6964, 0.1389, 0.5607], ["O", 0.1681, 0.4735, 0.7288], ["O", 0.8785, 0.3379, 0.9676], ["O", 0.4449, 0.9459, 0.6582], ["O", 0.625, 0.9942, 0.8591], ["Y", 0.2041, 0.4374, 0.6633], ["Y", 0.9154, 0.5072, 0.6162], ["Y", 0.4911, 0.5499, 0.5654], ["Y", 0.5991, 0.0672, 0.6507], ["O", 0.9645, 0.8953, 0.7945], ["O", 0.2363, 0.0724, 0.6695], ["O", 0.1179, 0.3956, 0.9537], ["O", 0.6233, 0.953, 0.7097], ["O", 0.3041, 0.5569, 0.5484], ["Y", 0.3529, 0.0465, 0.6151], ["Y", 0.0713, 0.3324, 0.7582], ["O", 0.3535, 0.5091, 0.9509], ["Y", 0.4891, 0.3498, 0.6464], ["Y", 0.577, 0.5151, 0.8231], ["O", 0.6449, 0.2431, 0.6507], ["O", 0.9583, 0.7585, 0.9394], ["O", 0.5078, 0.1237, 0.591], ["O", 0.9814, 0.6802, 0.6398], ["O", 0.1081, 0.7098, 0.5575], ["Y", 0.7437, 0.7863, 0.5672], ["O", 0.7235, 0.4972, 0.8683], ["O", 0.36, 0.8841, 0.9794], ["Nb", 0.3419, 0.177, 0.7102], ["O", 0.1197, 0.6299, 0.465], ["O", 0.9322, 0.2394, 0.7168], ["O", 0.4473, 0.0041, 0.5034], ["Y", 0.7119, 0.2954, 0.5915], ["Y", 0.9116, 0.0867, 0.7611], ["O", 0.199, 0.9942, 0.8057], ["O", 0.5383, 0.9285, 0.9289], ["O", 0.5832, 0.5075, 0.5086], ["O", 0.2148, 0.2648, 0.7123], ["O", 0.44, 0.612, 0.6309], ["Y", 0.9636, 0.3267, 0.5274], ["O", 0.3527, 0.3677, 0.4886], ["O", 0.1472, 0.2683, 0.5232], ["O", 0.9096, 0.6153, 0.8389], ["Y", 0.8487, 0.64, 0.9035], ["O", 0.9833, 0.9821, 0.4992], ["O", 0.921, 0.384, 0.8669], ["Y", 0.1281, 0.7321, 0.9129], ["Y", 0.7674, 0.5392, 0.5227], ["O", 0.7603, 0.7101, 0.7182], ["O", 0.5706, 0.4059, 0.592], ["Y", 0.1106, 0.0884, 0.5308], ["Y", 0.6057, 0.2647, 0.769], ["O", 0.2113, 0.4097, 0.8747], ["Y", 0.3344, 0.7345, 0.8263], ["O", 0.9678, 0.1477, 0.5656], ["O", 0.8648, 0.9215, 0.5819], ["Nb", 0.4108, 0.5816, 0.9079], ["Nb", 0.913, 0.6901, 0.6897], ["O", 0.0161, 0.7066, 0.7289], ["O", 0.2399, 0.3464, 0.7982], ["O", 0.361, 0.0864, 0.9254], ["O", 0.0894, 0.4373, 0.61], ["O", 0.3216, 0.3625, 0.6171], ["O", 0.1623, 0.1065, 0.4665], ["O", 0.5765, 0.7045, 0.5719], ["O", 0.7139, 0.3337, 0.7191], ["O", 0.1324, 0.1215, 0.9727], ["Y", 0.2225, 0.3919, 0.5638], ["O", 0.6682, 0.8808, 0.6325], ["Y", 0.7485, 0.3657, 0.9147], ["O", 0.7297, 0.1244, 0.7601], ["O", 0.6442, 0.1012, 0.9786], ["O", 0.4122, 0.8612, 0.7866], ["O", 0.0038, 0.1975, 0.7973], ["O", 0.0404, 0.0256, 0.8701], ["Nb", 0.6827, 0.0233, 0.8064], ["O", 0.4851, 0.9296, 0.5726], ["O", 0.8551, 0.2138, 0.4967], ["O", 0.5879, 0.2852, 0.9355], ["Nb", 0.5688, 0.0453, 0.5422], ["O", 0.8907, 0.4558, 0.4851], ["O", 0.8371, 0.404, 0.5642], ["O", 0.8663, 0.5412, 0.6847], ["O", 0.1547, 0.659, 0.9733], ["O", 0.4593, 0.3626, 0.8082], ["O", 0.445, 0.2751, 0.7332], ["O", 0.6196, 0.1256, 0.483], ["O", 0.2293, 0.852, 0.7166], ["Nb", 0.1776, 0.6231, 0.5213], ["O", 0.2014, 0.6181, 0.6648], ["O", 0.7677, 0.1931, 0.8921], ["Y", 0.1582, 0.7345, 0.6197], ["Y", 0.6202, 0.1087, 0.9134], ["Y", 0.1966, 0.6559, 0.7296], ["Nb", 0.1483, 0.9599, 0.6903], ["Y", 0.3558, 0.447, 0.7566], ["O", 0.7665, 0.5338, 0.9471], ["O", 0.2915, 0.6053, 0.7851], ["Y", 0.4263, 0.8697, 0.7222], ["O", 0.8558, 0.8475, 0.6748], ["O", 0.3269, 0.1894, 0.8545], ["O", 0.7658, 0.7179, 0.5033], ["O", 0.5028, 0.6956, 0.9344], ["O", 0.2472, 0.0189, 0.5628], ["Y", 0.7119, 0.5183, 0.731], ["O", 0.4945, 0.6666, 0.8521], ["Y", 0.8414, 0.0505, 0.5331], ["O", 0.2887, 0.6587, 0.8894], ["O", 0.7532, 0.7641, 0.868], ["O", 0.2784, 0.7487, 0.4978], ["O", 0.3812, 0.69, 0.7161], ["Nb", 0.8043, 0.2517, 0.684], ["Y", 0.4867, 0.7956, 0.619], ["O", 0.439, 0.456, 0.8742], ["Y", 0.583, 0.8164, 0.8785], ["O", 0.6933, 0.8795, 0.7883], ["O", 0.5601, 0.7459, 0.6832], ["O", 0.8463, 0.3368, 0.6411], ["O", 0.0972, 0.49, 0.5264], ["O", 0.5336, 0.5221, 0.7543], ["O", 0.3955, 0.893, 0.8678], ["Nb", 0.8416, 0.4793, 0.8223], ["O", 0.0209, 0.0143, 0.712], ["O", 0.0909, 0.9006, 0.6431], ["Nb", 0.4731, 0.5921, 0.6846], ["O", 0.3123, 0.8114, 0.5983], ["Nb", 0.3768, 0.9365, 0.9238], ["O", 0.4285, 0.1731, 0.6626], ["Nb", 0.0735, 0.409, 0.9], ["Y", 0.3826, 0.0236, 0.8118], ["Y", 0.916, 0.9826, 0.6355], ["O", 0.3816, 0.4609, 0.6895], ["Nb", 0.3322, 0.3375, 0.8426], ["O", 0.5427, 0.1113, 0.7997], ["Nb", 0.6928, 0.8348, 0.6867], ["Y", 0.3382, 0.8817, 0.5375], ["O", 0.0576, 0.2416, 0.9001], ["O", 0.3567, 0.0517, 0.7426], ["Y", 0.8218, 0.7557, 0.8073], ["O", 0.8282, 0.0555, 0.823], ["O", 0.7093, 0.3863, 0.801], ["O", 0.0328, 0.5597, 0.9029], ["O", 0.1415, 0.7908, 0.8469]]}, "structure_after_r2scan": {"lattice_angstrom": [[12.012, 0.0, 0.0], [0.0, 12.012, 0.0], [0.0, 0.0, 33.546]], "sites_fractional": [["In", 0.0259, 0.0129, 0.4438], ["In", 0.2222, 0.2626, 0.4627], ["In", 0.9888, 0.522, 0.4433], ["In", 0.2346, 0.7317, 0.4361], ["In", 0.5031, 0.0455, 0.4448], ["In", 0.7415, 0.2215, 0.4559], ["In", 0.4742, 0.4389, 0.4622], ["In", 0.7317, 0.7699, 0.4481], ["P", 0.1135, 0.378, 0.4076], ["As", 0.3578, 0.152, 0.4043], ["P", 0.1284, 0.8769, 0.3987], ["As", 0.3885, 0.603, 0.4082], ["P", 0.6247, 0.3629, 0.4114], ["As", 0.8734, 0.1212, 0.4033], ["P", 0.6092, 0.8882, 0.4053], ["As", 0.8586, 0.6453, 0.4007], ["In", 0.003, 0.2503, 0.3594], ["In", 0.254, 0.0084, 0.3581], ["In", 0.0033, 0.7513, 0.3562], ["In", 0.2447, 0.4958, 0.3608], ["In", 0.5059, 0.2509, 0.3595], ["In", 0.7451, 0.9988, 0.3581], ["In", 0.4992, 0.7433, 0.3598], ["In", 0.7388, 0.4954, 0.361], ["P", 0.125, 0.125, 0.3133], ["As", 0.375, 0.375, 0.3133], ["P", 0.125, 0.625, 0.3133], ["As", 0.375, 0.875, 0.3133], ["P", 0.625, 0.125, 0.3133], ["As", 0.875, 0.375, 0.3133], ["P", 0.625, 0.625, 0.3133], ["As", 0.875, 0.875, 0.3133], ["In", 0.004, 0.0, 0.2686], ["In", 0.246, 0.25, 0.2686], ["In", 0.004, 0.5, 0.2686], ["In", 0.246, 0.75, 0.2686], ["In", 0.504, 0.0, 0.2686], ["In", 0.746, 0.25, 0.2686], ["In", 0.504, 0.5, 0.2686], ["In", 0.746, 0.75, 0.2686], ["P", 0.125, 0.375, 0.2238], ["As", 0.375, 0.125, 0.2238], ["P", 0.125, 0.875, 0.2238], ["As", 0.375, 0.625, 0.2238], ["P", 0.625, 0.375, 0.2238], ["As", 0.875, 0.125, 0.2238], ["P", 0.625, 0.875, 0.2238], ["As", 0.875, 0.625, 0.2238], ["In", 0.004, 0.25, 0.179], ["In", 0.246, 0.0, 0.179], ["In", 0.004, 0.75, 0.179], ["In", 0.246, 0.5, 0.179], ["In", 0.504, 0.25, 0.179], ["In", 0.746, 0.0, 0.179], ["In", 0.504, 0.75, 0.179], ["In", 0.746, 0.5, 0.179], ["P", 0.125, 0.125, 0.1343], ["As", 0.375, 0.375, 0.1343], ["P", 0.125, 0.625, 0.1343], ["As", 0.375, 0.875, 0.1343], ["P", 0.625, 0.125, 0.1343], ["As", 0.875, 0.375, 0.1343], ["P", 0.625, 0.625, 0.1343], ["As", 0.875, 0.875, 0.1343], ["In", 0.0011, 0.0028, 0.0896], ["In", 0.2492, 0.2503, 0.0879], ["In", 0.0112, 0.4949, 0.0903], ["In", 0.2502, 0.7461, 0.0863], ["In", 0.4993, 0.0017, 0.0877], ["In", 0.7503, 0.2471, 0.0889], ["In", 0.5007, 0.5057, 0.0862], ["In", 0.7455, 0.7458, 0.0894], ["P", 0.1226, 0.3694, 0.0436], ["As", 0.3834, 0.1356, 0.0394], ["P", 0.1134, 0.8719, 0.0451], ["As", 0.3739, 0.6251, 0.0373], ["P", 0.6362, 0.3781, 0.0439], ["As", 0.8928, 0.1363, 0.0412], ["P", 0.6144, 0.8578, 0.0431], ["As", 0.8821, 0.621, 0.0459], ["In", 0.0227, 0.2589, 0.9837], ["In", 0.2319, 0.0062, 0.0057], ["In", 0.004, 0.7381, 0.9976], ["In", 0.2118, 0.5099, 0.9941], ["In", 0.5429, 0.244, 0.9956], ["In", 0.7328, 0.0122, 0.0184], ["In", 0.4802, 0.7722, 0.9868], ["In", 0.7973, 0.4644, 0.0021], ["O", 0.9225, 0.4225, 0.7832], ["Nb", 0.0652, 0.9202, 0.8288], ["O", 0.7237, 0.5731, 0.7898], ["O", 0.7828, 0.0878, 0.6646], ["O", 0.6872, 0.9301, 0.5215], ["O", 0.8199, 0.6206, 0.5762], ["Y", 0.1663, 0.1046, 0.9079], ["Y", 0.9109, 0.1779, 0.8599], ["O", 0.5512, 0.5096, 0.6742], ["O", 0.201, 0.9153, 0.9182], ["O", 0.6781, 0.1186, 0.5639], ["O", 0.1346, 0.4655, 0.7259], ["O", 0.8701, 0.3355, 0.9679], ["O", 0.4285, 0.932, 0.6593], ["O", 0.61, 0.9876, 0.8641], ["Y", 0.1864, 0.424, 0.6638], ["Y", 0.9031, 0.5025, 0.6155], ["Y", 0.4779, 0.5303, 0.5673], ["Y", 0.5821, 0.0495, 0.6485], ["O", 0.9425, 0.8875, 0.7969], ["O", 0.2132, 0.0604, 0.6739], ["O", 0.1036, 0.4017, 0.9537], ["O", 0.6101, 0.9332, 0.7085], ["O", 0.2937, 0.556, 0.5453], ["Y", 0.3193, 0.026, 0.6187], ["Y", 0.0546, 0.3195, 0.7583], ["O", 0.3384, 0.4986, 0.9509], ["Y", 0.4772, 0.3406, 0.65], ["Y", 0.5624, 0.4944, 0.827], ["O", 0.6272, 0.2282, 0.65], ["O", 0.9465, 0.7563, 0.9391], ["O", 0.4874, 0.0533, 0.5899], ["O", 0.9949, 0.6589, 0.6443], ["O", 0.1095, 0.7104, 0.5606], ["Y", 0.7283, 0.7766, 0.5646], ["O", 0.7098, 0.495, 0.87], ["O", 0.3408, 0.8812, 0.9786], ["Nb", 0.3275, 0.1651, 0.7089], ["O", 0.1106, 0.6335, 0.4643], ["O", 0.912, 0.2293, 0.7179], ["O", 0.437, 0.014, 0.5017], ["Y", 0.7025, 0.2821, 0.5918], ["Y", 0.8892, 0.0777, 0.763], ["O", 0.1789, 0.9849, 0.8019], ["O", 0.52, 0.8907, 0.9344], ["O", 0.5672, 0.4926, 0.5103], ["O", 0.2044, 0.2585, 0.7119], ["O", 0.396, 0.6285, 0.6217], ["Y", 0.9533, 0.3459, 0.5237], ["O", 0.3405, 0.3619, 0.4896], ["O", 0.1254, 0.2695, 0.526], ["O", 0.8901, 0.6066, 0.8375], ["Y", 0.8353, 0.6351, 0.9024], ["O", 0.9772, 0.9796, 0.5008], ["O", 0.9059, 0.3776, 0.8693], ["Y", 0.1144, 0.7262, 0.9128], ["Y", 0.7466, 0.5346, 0.5246], ["O", 0.74, 0.7064, 0.7202], ["O", 0.5605, 0.3883, 0.5942], ["Y", 0.0953, 0.0907, 0.5344], ["Y", 0.5907, 0.2594, 0.7702], ["O", 0.1878, 0.402, 0.8731], ["Y", 0.32, 0.7216, 0.8264], ["O", 0.9604, 0.0998, 0.5802], ["O", 0.8431, 0.9057, 0.5818], ["Nb", 0.396, 0.5696, 0.908], ["Nb", 0.8995, 0.6847, 0.6877], ["O", 0.994, 0.6964, 0.7302], ["O", 0.222, 0.3372, 0.7965], ["O", 0.3643, 0.0798, 0.9232], ["O", 0.0784, 0.4322, 0.6092], ["O", 0.3157, 0.3713, 0.6155], ["O", 0.1534, 0.1063, 0.4691], ["O", 0.5829, 0.6667, 0.5774], ["O", 0.6946, 0.3317, 0.7181], ["O", 0.1353, 0.1215, 0.9719], ["Y", 0.2104, 0.3935, 0.5633], ["O", 0.649, 0.8721, 0.6294], ["Y", 0.7387, 0.362, 0.916], ["O", 0.7081, 0.114, 0.7613], ["O", 0.6316, 0.0953, 0.9804], ["O", 0.3909, 0.8493, 0.7861], ["O", 0.9872, 0.186, 0.7983], ["O", 0.0314, 0.0241, 0.8696], ["Nb", 0.6625, 0.0168, 0.8103], ["O", 0.5037, 0.8701, 0.5528], ["O", 0.854, 0.2087, 0.5024], ["O", 0.5774, 0.2827, 0.9366], ["Nb", 0.5657, 0.0178, 0.5383], ["O", 0.8728, 0.4611, 0.4835], ["O", 0.8241, 0.3974, 0.5643], ["O", 0.8313, 0.5451, 0.6787], ["O", 0.1432, 0.6578, 0.9734], ["O", 0.4387, 0.3364, 0.8106], ["O", 0.4348, 0.2625, 0.7301], ["O", 0.6183, 0.1212, 0.4823], ["O", 0.2128, 0.8338, 0.7163], ["Nb", 0.1691, 0.6273, 0.5209], ["O", 0.2221, 0.6084, 0.6672], ["O", 0.7567, 0.1864, 0.8957], ["Y", 0.1663, 0.7279, 0.6216], ["Y", 0.6086, 0.1073, 0.9159], ["Y", 0.175, 0.6408, 0.7324], ["Nb", 0.1261, 0.9443, 0.6936], ["Y", 0.348, 0.4321, 0.7571], ["O", 0.761, 0.5296, 0.9477], ["O", 0.2747, 0.5898, 0.7853], ["Y", 0.4122, 0.8591, 0.7217], ["O", 0.8368, 0.8264, 0.6687], ["O", 0.289, 0.1777, 0.8558], ["O", 0.7443, 0.7047, 0.5018], ["O", 0.4994, 0.6714, 0.9321], ["O", 0.2407, 0.0288, 0.5602], ["Y", 0.6751, 0.519, 0.7252], ["O", 0.4791, 0.6528, 0.8503], ["Y", 0.8345, 0.039, 0.5357], ["O", 0.2777, 0.6569, 0.891], ["O", 0.7376, 0.7542, 0.8664], ["O", 0.2652, 0.7544, 0.4971], ["O", 0.3712, 0.676, 0.72], ["Nb", 0.7862, 0.2411, 0.6843], ["Y", 0.4809, 0.7929, 0.6127], ["O", 0.4151, 0.4435, 0.8732], ["Y", 0.5683, 0.8018, 0.8778], ["O", 0.6685, 0.8716, 0.7934], ["O", 0.537, 0.7307, 0.6776], ["O", 0.8314, 0.3274, 0.6419], ["O", 0.0849, 0.4947, 0.5245], ["O", 0.5277, 0.4773, 0.7614], ["O", 0.3862, 0.884, 0.8669], ["Nb", 0.8228, 0.4674, 0.8214], ["O", 0.9985, 0.9957, 0.7157], ["O", 0.0792, 0.8878, 0.6446], ["Nb", 0.4151, 0.5931, 0.6757], ["O", 0.3032, 0.8391, 0.5981], ["Nb", 0.3611, 0.9295, 0.9222], ["O", 0.405, 0.1622, 0.6591], ["Nb", 0.0537, 0.4076, 0.9006], ["Y", 0.3631, 0.0116, 0.8108], ["Y", 0.9091, 0.9835, 0.6303], ["O", 0.3568, 0.4478, 0.6908], ["Nb", 0.3077, 0.3252, 0.8425], ["O", 0.5234, 0.1019, 0.8025], ["Nb", 0.6719, 0.815, 0.6836], ["Y", 0.3291, 0.8897, 0.5337], ["O", 0.0382, 0.2367, 0.9062], ["O", 0.3466, 0.0414, 0.7421], ["Y", 0.8009, 0.7412, 0.8051], ["O", 0.8083, 0.0545, 0.8253], ["O", 0.6987, 0.3583, 0.8103], ["O", 0.0198, 0.5597, 0.9014], ["O", 0.1279, 0.7871, 0.847]]}, "definitions": "The barrier for holes is the channel's valence edge less the insulator's, and that for electrons is the insulator's conduction edge less the channel's. By our own rule, the glass's valence edge passes over one filled level for every 20 anions, which in oxides usually puts it 0.2 to 0.7 eV under the highest, and with nitrogen can put it further. Its conduction edge passes over up to as many empty levels that are spread over fewer than ten atoms.", "run_times": ["r²SCAN and HSE06 on the channel's crystal in our DFT code (8 atoms): 118 s on 16 vCPUs (AMD EPYC).", "melt, quench and vibrations of the glass with PET-MAD, 6 runs (101 atoms): 1,978 to 2,831 s each on 4 vCPUs (AMD EPYC).", "r²SCAN relaxation of the glass in our DFT code, 6 runs (101 atoms): 98 to 548 s each on 16 vCPUs (AMD EPYC, Intel Xeon).", "levels of the glass in our DFT code, once with HSE06 and twice with dielectric-dependent PBE0, 6 runs (101 atoms): 215 to 420 s each on 16 vCPUs (AMD EPYC, Intel Xeon).", "melt and quench of the insulator on the channel with PET-MAD, 10 runs (240 atoms): 745 to 1,573 s each on 16 vCPUs (AMD EPYC, Intel Xeon).", "r²SCAN relaxation of the stack in our DFT code, 10 runs (240 atoms): 264 to 1,631 s each on 16 vCPUs (AMD EPYC, Intel Xeon)."]}